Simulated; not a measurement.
{"formula": "ScHfCu2", "space_group": "P4/mmm", "property": "magnetic ground state among collinear orders", "method": {"name": "r²SCAN", "program": "dft", "known_error": "On metals with no moment on V to Ni or in an f shell in our tests, it told rightly whether a magnet has a net moment or is an antiferromagnet in 4 of 7, gave moments to 7 of 18 that have no magnetic order, and made weak magnets' moments several times too large. Its competing phases and elements may have used any of our builds. Put on one zero, their energies agreed within 0.13 meV per atom in nine of ten, but about one magnetic run in fifty ended in another state."}, "notes": ["The moments are spins alone, and a site's is that within a sphere whose radius is about 0.4 of its atom's shortest bond.", "The values with spin–orbit coupling rest on a further run, with no atom moved and the spins started along c. All the others leave it out.", "The polarisation is averaged over about 0.1 eV."], "caution": "Some of these results are doubtful; see the notes after them.", "structure": {"cell": {"a": 3.223, "c": 6.515}, "sites": [["Sc", "1a", 0, 0, 0], ["Hf", "1b", 0, 0, 0.5], ["Cu", "2h", 0.5, 0.5, 0.2622]], "relaxed_in": "r²SCAN", "starting_structure": "a calculated one from the Alexandria database"}, "values": {"magnetic_order": "ferromagnetic", "kind_of_order_is_decided_in_this_method": false, "net_moment_μB_per_formula_unit": 0.35, "magnetisation_T": 0.061, "site_moments_μB": {"Hf": 0.16, "Cu": 0.03}, "spin_polarisation_at_fermi_level_percent": 15, "with_spin_orbit": {"sizes_of_spin_moments_μB": {"Hf": 0.15}, "net_spin_moment_μB_per_formula_unit": 0.34}, "without_it_on_the_same_k_points": {"sizes_of_spin_moments_μB": {"Hf": 0.16}, "net_spin_moment_μB_per_formula_unit": 0.36}, "list_of_orders": [{"order": "spins opposed in all of the Hf–Hf pairs at 6.52 Å", "energy_meV_per_magnetic_atom": -1.2}, {"order": "parallel spins", "energy_meV_per_magnetic_atom": 0}, {"order": "no moments", "energy_meV_per_magnetic_atom": 16.7}]}, "ground_state": {"method": "r²SCAN", "program": "dft", "energy_above_hull_meV_per_atom": 44}, "notes_on_the_results": {"notes": ["By their coarse meshes of k-points, the list's energies can be several meV off.", "The magnetic order is undecided, since the lowest states are too close to rank with confidence. One of them has opposed spins and no net moment, and the values are for another. DFT often gives a metal weak moments that the real one lacks, so this one's may not be real.", "No state is clearly lower than this one, of those found from seven collinear starts. The list's distances and energies, per Hf, are from rougher runs with fewer k-points, on the structure relaxed from parallel spins. With the full k-points, and relaxed only where that promised a gain, the best other state lies 0.2 meV per Hf lower. That is so slight that parallel spins are shown by convention."]}}